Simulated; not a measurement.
{"formula": "CoNiRh", "space_group": "Imm2", "property": "Bader charges", "method": {"name": "r²SCAN, with Bader's analysis of the density", "program": "our DFT code", "known_error": "In our tests on over 100 crystals, our DFT code's and VASP's mean charges of an element differed by 0.01 e in the median, and by about 0.3 e at most, in perchlorates, where our DFT code's match a calculation with all the electrons."}, "notes": ["A Bader charge is not an oxidation state: in a salt it's usually smaller, and in an alloy it also counts how the atoms share the space.", "Our own script averages the atoms' charges, and gives any maximum of the density on a bond between two like atoms of a non-metal or metalloid to those atoms.", "Electrons between the atoms, as in an electride, count as an atom's unless the density has a maximum there.", "The remaining notes are on the crystal's structure and ground state.", "r²SCAN puts the magnetic metals Cr, Fe and Co too low in energy beside many of their compounds, so one that has been made can seem unstable, most of all where that element is among its competing phases.", "r²SCAN can give a metal moments that are too large, or that the real one lacks, and can choose the wrong order."], "caution": "The crystal's structure or ground state is in some doubt; see the notes after the results.", "structure": {"cell": {"a": 2.593, "b": 3.588, "c": 7.706}, "sites": [["Co", "2a", 0, 0, 0], ["Ni", "2a", 0, 0, 0.3386], ["Rh", "2a", 0, 0, 0.6687]], "relaxed_in": "r²SCAN", "starting_structure": "a calculated one from the Alexandria database"}, "values": {"mean_charges_e": {"Co": 0.31, "Ni": 0.05, "Rh": -0.36}, "mean_basin_volumes_Å3": {"Co": 10.5, "Ni": 10.8, "Rh": 14.6}}, "ground_state": {"method": "r²SCAN", "program": "our DFT code", "energy_above_hull_meV_per_atom": 41, "magnetic_order": "ferromagnetic"}, "notes_on_the_results": {"notes": ["The remaining notes are on the crystal's structure and ground state.", "The ground state leaves out spin–orbit coupling, which is strong on Rh, and can change or remove the moments, and with them the order and any gap."]}, "run_times": {"this_property": ["Our DFT code, r²SCAN single point with Bader charges (3 atoms, 6,000 k-points, spin-polarised): 68 s on 16 vCPUs (AMD EPYC)."]}}